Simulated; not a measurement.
{"formula": "CaBiVO5", "space_group": "Pbca", "property": "surface energy and band edges", "of": {"face": "(0 1 0)", "termination": "O, with Ca at 0.45 Å beneath it as cut"}, "method": {"name": "r²SCAN on a slab, with HSE06 for the band edges that are marked so", "program": "dft", "known_error": "In our tests on ten faces, ionisation energies were on average 0.4 eV off in HSE06 and 0.8 in r²SCAN, and up to 1.1 and 1.7 too low (MgO), and seven faces' affinities 0.3 and 0.4 eV off on average, and up to 0.9 and 1.2; the surface energy is untested."}, "notes": ["The band edges are the crystal's own, and leave out the face's states in the gap.", "The cut breaks 19.7 Ca–O (2.39 to 2.44 Å) bonds per nm², for the two new faces together.", "The slab is bare and stoichiometric. A learned potential (PET-OMat) chose its cut and starting positions, from which r²SCAN relaxed it, with its middle held. A reconstruction may have been missed.", "The remaining notes are on the crystal's structure and ground state.", "With spin–orbit coupling a gap in r²SCAN is usually too narrow, so it needn't be nearer the real one than the gap without."], "caution": "Some of these results are doubtful; see the notes after them.", "values": {"surface_energy_J_per_m2": 1.01, "ionisation_energy_eV": 6.36, "electron_affinity_eV": 2.73, "ionisation_energy_hse06_eV": 6.91, "electron_affinity_hse06_eV": 2.29, "gap_at_face_eV": 3.21, "filled_surface_states_above_valence_top_eV": 0.29, "empty_surface_states_below_conduction_bottom_eV": 0.13, "tensile_surface_stress_averaged_over_directions_N_per_m": -1.9, "outer_atoms_move_out_from_slab_middle_A": {"O": -0.11}}, "structure": {"cell": {"a": 5.442, "b": 15.605, "c": 11.184}, "sites": [["Ca", "8c", 0.0059, 0.0527, 0.1408], ["Bi", "8c", 0.044, 0.7326, 0.1526], ["V", "8c", 0.0125, 0.0979, 0.5964], ["O", "8c", 0.0544, 0.1944, 0.6737], ["O", "8c", 0.1246, 0.5237, 0.8172], ["O", "8c", 0.1707, 0.623, 0.0254], ["O", "8c", 0.2057, 0.5669, 0.5476], ["O", "8c", 0.2445, 0.1555, 0.2682]], "relaxed_in": "r²SCAN", "starting_structure": "a measured one from the Crystallography Open Database", "slab": {"atoms": 128, "thickness_A": 31.2, "surface_cell": {"a": 5.44, "b": 11.18, "gamma": 90.0}}}, "ground_state": {"method": "r²SCAN", "program": "dft", "energy_above_hull_meV_per_atom": 0, "magnetic_order": "none"}, "notes_on_the_results": {"notes": ["Relaxing moves O atoms by up to 1.5 Å, so the values are of a face that has rearranged, and may no longer end as it was cut.", "The values leave out spin–orbit coupling, which takes the crystal's gap from 3.63 to 3.47 eV, and can move both band edges.", "Another cut of this face gives 0.86 J/m².", "The remaining notes are on the crystal's structure and ground state.", "Learned potentials relaxed some other structures of this formula and put them higher, and DFT didn't calculate them, so one may still be lower.", "The ground state's band edges weren't searched for again with spin–orbit coupling, so its gap with that may be too wide.", "Without spin–orbit coupling, a wide gap in r²SCAN of an oxide of Bi is typically within about 10% of the measured edge of absorption."]}, "run_times": {"this_property": ["The learned potential PET-OMat, first guess at the structure, which DFT may not use (64 atoms): 13 s on 4 vCPUs (AMD EPYC).", "The learned potential PET-OMat, screening and relaxations of candidate slabs, 4 runs: from 4.3 min (at most 128 atoms, 1 face) to 20 min (at most 128 atoms, 7 faces) on 16 vCPUs, summing to 47 min.", "r²SCAN relaxation in a fixed cell, 10 runs (cell with vacuum): from 28 s (64 atoms, 6 k-points, 7 steps) to 9.5 min (192 atoms, 3 k-points, 8 steps) on 16 vCPUs, summing to 25 min.", "r²SCAN single point, 18 runs: from 11 s (64 atoms, 3 k-points, cell with vacuum) to 4.8 min (192 atoms, 8 k-points, cell with vacuum) on 16 vCPUs, summing to 22 min.", "r²SCAN single point with band energies, 5 runs (8 k-points, cell with vacuum): from 85 s (128 atoms, bands at 18 k-points) to 11 min (192 atoms, bands at 13 k-points) on 16 vCPUs, summing to 24 min.", "r²SCAN single point with band energies, 2 runs (64 atoms, bands at 1 k-point): 29 s (6 k-points) and 37 s (8 k-points) on 4 vCPUs (Intel Xeon).", "HSE06 single point with band energies (64 atoms, 6 k-points, bands at 2 k-points): 48 s on 32 vCPUs (Intel Xeon).", "HSE06 single point, 5 runs (cell with vacuum): from 1.9 min (64 atoms, 6 k-points) to 12 min (128 atoms, 3 k-points) on 16 vCPUs, summing to 29 min.", "Together these used 40 vCPU-hours.", "These runs were for 5 cuts of its faces together."]}}